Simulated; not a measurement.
{"formula": "HgNi2S3", "space_group": "P-3m1", "property": "orbital make-up of the electronic states", "method": {"name": "r²SCAN, with Löwdin's projections of the states", "program": "our DFT code", "known_error": "In our tests on 61 crystals, our DFT code and VASP agreed within 0.05 eV on a centre and 1 point on a share nine times in ten, but another choice of orbitals often changes a share by 10 to 60% of itself, and typically moves a centre by 0.1 eV, or by 0.3 for an early metal's d and 0.7 for a metal's p."}, "notes": ["Our DFT code projects the states on free atoms' orbitals, made orthogonal by Löwdin's method, and our own script averages over energy, so counts and shares are approximate.", "A shell's centre is the mean energy of the middle 80% of its filled states, over all its element's atoms, and its marks are the means around their 10% and 90% points. Its count includes its share of the bonds, so a formally empty shell has one too.", "Energies are from the Fermi level, and states are counted down to −12 eV, or −17 for Hg 5d and S 3p. A shell may have gaps between its marks, so its centre is a mean and needn't be a level. Weight in a distant band can pull a mark far out, and the centre too.", "Densities of states are of both spins, and are converged to about 5%, except beside narrow peaks and in dips. Those at the Fermi level are averaged over about 0.1 eV, so beside a steep edge they take in its tail.", "The rest of the states lies in shells that aren't named, such as most elements' outer s, or in no orbital, as between the atoms. Most metals' empty p shells aren't projected on, so their neighbours' counts and shares take in part of that weight.", "These states are calculated without spin–orbit coupling, which would split Hg 5d."], "structure": {"cell": {"a": 6.679, "c": 5.266}, "sites": [["Hg", "2d", "1/3", "2/3", 0.3677], ["Ni", "1a", 0, 0, 0], ["Ni", "3e", 0.5, 0, 0], ["S", "6i", 0.1724, 0.8276, 0.7873]], "relaxed_in": "r²SCAN", "starting_structure": "a calculated one, made by putting other elements into a structure from the Materials Project or the Crystallography Open Database and relaxing it with the learned potential PET-OMat"}, "values": {"filled_shells": {"Hg 5d": {"electrons_per_atom": 10.0, "centre_eV": -7.08, "lower_mark_eV": -7.4, "upper_mark_eV": -6.0}, "Ni 3d": {"electrons_per_atom": 8.6, "centre_eV": -2.58, "lower_mark_eV": -4.8, "upper_mark_eV": -1.3}, "S 3p": {"electrons_per_atom": 4.6, "centre_eV": -4.04, "lower_mark_eV": -6.8, "upper_mark_eV": -1.4}}, "states_at_the_fermi_level_per_eV_per_atom": 0.18, "mean_states_per_eV_per_atom_in_ranges_from_the_fermi_level": {"−1.5 to 0 eV": 0.55, "−0.3 to 0 eV": 0.16, "0 to 0.3 eV": 0.28, "0 to 1.5 eV": 0.56}, "shares_at_the_fermi_level_percent": {"S 3p": 36, "Ni 3d": 35, "Hg 5d": 1, "the rest": 28}, "states_at_the_fermi_level_per_eV_per_atom_of_its_element": {"Hg 5d": 0.01, "Ni 3d": 0.19, "S 3p": 0.13}}, "ground_state": {"method": "r²SCAN", "program": "our DFT code", "energy_above_hull_meV_per_atom": 0, "magnetic_order": "none"}, "notes_on_the_results": {"notes": ["Within 1.5 eV of the Fermi level the density of states, per eV and atom and averaged over about 0.1 eV, is highest (1.68) at −1.40 eV. It stays above half of that from −2.53 to −1.12 eV, which reaches beyond those 1.5 eV. Within 1.5 eV of the Fermi level it is lowest (0.11) at −0.75 eV."]}, "run_times": {"this_property": ["Our DFT code, r²SCAN single point with density of states (12 atoms, 252 k-points, 1,872-point k-mesh for the density of states): 26 s on 16 vCPUs (Intel Xeon)."]}}